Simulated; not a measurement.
{"property": "binding energies and charge levels of a defect pair", "host": "zinc-blende InP", "formula": "InP", "space_group": "F-43m", "defect": "Si on a site of In next to Sn on a site of In", "symbol": "Si_In–Sn_In", "method": "The defects' values and the gaps are calculated by DFT, and not measured. The main ones are the hybrid HSE06's, with r²SCAN's beside them where those were obtained. The program is the DFT code, a plane-wave PAW code, at 420 eV, with one mean-value k-point in each supercell. In every functional the cell is held at r²SCAN's lattice, and the host's sites and the distances between them are r²SCAN's. At each charge r²SCAN relaxed many starts in the small cell (sites, bonds made or broken, spins and random moves), and the best of those in the main cell. HSE06 then relaxed the best few at the charges that might be stable, with further starts where a carrier might settle on one atom. In the main cell the lowest states' energies add r²SCAN's change from that k-point to a 2×2×2 mesh. Charged cells have Kumagai and Oba's correction (Phys. Rev. B 89, 195205), by our own code, with the static permittivity. Band edges are the perfect crystal's in the same functional, a hybrid's from a coarse mesh plus r²SCAN's change to a fine one, and they aren't shifted to the measured gap. As a check of the size, r²SCAN's lowest structures were relaxed again in the large cell. There is no spin–orbit coupling, dispersion term or vibrational energy. Each run's spin is collinear and fixed. Open shells with no net spin were tried only on dangling bonds in a covalent crystal, or where some moments had turned over by themselves. Holes on separate anions were mostly tried only with parallel spins, so their net spin is undecided.", "known_error": "Against 60 measured levels of pairs, most of them in Si and none a deep one in an oxide, this method's HSE06 missed by 0.09 eV on average and by at most 0.42, so close levels or spins may be in the wrong order, and 14 of the 60 came out metastable or at or beyond a band's edge. Against 18 measured binding energies HSE06 missed by 0.21 eV on average and by at most 0.74, nearly always binding too strongly. Other functionals' values weren't checked against measurements. Levels in wide-gap oxides and nitrides are probably less sure, since they move with the share of exact exchange. The large cell moved about 95% of r²SCAN's levels and bindings by 0.09 eV or less, though it tends to move a layered host's further. Searching 61 defects again, with three times the random moves, found a lower state in HSE06 for 5 of them, by 0.2 to 0.5 eV, and at 7 of 183 stable charges.", "definitions": "The two parts are nearest neighbours of their kinds of site, and an interstitial lies beside its partner or on an atom beside it. A binding energy is the separate parts' energy less the pair's, so it's positive where they attract. At a fixed charge the parts share it in the cheapest way that their counted states allow, which may leave a hole (h⁺) or an electron (e⁻) to the crystal. At a given Fermi level each has its own stable charge, and electrons come and go at that level. A neutral defect is the lowest of its neutral state and its charged ones with their carriers given to the crystal, at the band's edge or self-trapped. Each charge has the lowest sites, shape and spin that were found for it, so a level may join states on unlike sites. Levels are thermodynamic. Stable charges, structures and unlabelled values are HSE06's. A level at or just beyond an edge is of a localised state, and may lie inside the real gap, above all where HSE06's is too narrow. Another functional's values are for the same charges, from its own valence band, and may lie outside its own gap. They're left out where no such state was obtained in it, or its lowest isn't counted. A state isn't counted if a carrier has over 30% of its weight spread on the far half of the atoms, so shallow, hydrogen-like levels are missing, and such a donor or acceptor shows as charged across the gap. Nor is one in which the host breaks down at an extreme charge, by joining its anions with more holes than the parts bring or by further atoms leaving their sites, though most that have a milder charge's shape do count, as do most pairs with v_O at +2. Such states weren't searched in full. A state's energy is its cell's less the perfect cell's, with its electrons exchanged at the valence band's top and no reservoir for its atoms. Its nearest atoms are in Å from its middle. An atom's moment is the spin in its share of the cell, which can be a neighbour's dangling bond's. A small v is a vacancy.", "notes_with_values_in_HSE06_unless_they_name_another_method": [], "band_gap_eV": {"HSE06": 1.35, "r2SCAN": 1.03}, "binding_energies": {"at_fixed_charge": [{"reaction": "Si_In(+1) + Sn_In(+1) → Si_In–Sn_In(+2)", "binding_eV": {"HSE06": -0.31, "r2SCAN": -0.3, "r2SCAN_in_the_large_cell": -0.3}}], "by_fermi_level_in_HSE06": [{"fermi_level": "the valence band's top", "reaction": "Si_In(+1) + Sn_In(+1) → Si_In–Sn_In(+2)", "binding_eV": {"HSE06": -0.31}}, {"fermi_level": "mid-gap", "reaction": "Si_In(+1) + Sn_In(+1) → Si_In–Sn_In(+2)", "binding_eV": {"HSE06": -0.31}}, {"fermi_level": "the conduction band's bottom", "reaction": "Si_In(+1) + Sn_In(+1) → Si_In–Sn_In(+2)", "binding_eV": {"HSE06": -0.31}}], "between_neutral_defects_in_HSE06": {"binding_eV": {"HSE06": -0.31}, "with_their_carriers_in_the_crystal": ["Si_In–Sn_In(+2)", "Si_In(+1)", "Sn_In(+1)"]}, "further_apart_in_r2SCAN": {"charge": 2, "about": "Some pairings beyond nearest neighbours, on the nearest pair's kinds of site, each relaxed once at its spin, with no search. A negative energy means that it's bound more strongly.", "pairings": [{"sites_apart_Å": 5.91, "energy_above_the_nearest_pair_eV": {"r2SCAN": -0.12}}]}}, "stable_charges_in_HSE06": [2], "charge_transition_levels": [], "levels_at_or_just_beyond_an_edge_in_HSE06": [{"transition": "(+2/+1)", "above_valence_band_eV": {"HSE06": 1.41, "r2SCAN": 1.1, "r2SCAN_in_the_large_cell": 1.09}, "below_conduction_band_in_HSE06_eV": -0.06}], "parts_alone": {"Si_In": {"stable_charges_in_HSE06": [1], "charge_transition_levels": []}, "Sn_In": {"stable_charges_in_HSE06": [1], "charge_transition_levels": []}}, "states": [{"method": "HSE06, with r²SCAN's change to the finer mesh in its energy", "charge": 2, "stable_for_fermi_levels_eV": [0.0, 1.35], "net_spin_μB": 0, "structure": "One Si lies on a 4-fold site of In, with 4 P at 2.30 to 2.35 Å. One Sn lies on a 4-fold site of In, with 4 P at 2.52 to 2.60 Å. Those two atoms are 4.12 Å apart.", "energy_eV": {"HSE06": 4538.582}, "of_which_Kumagai_Oba_correction_eV": 0.302, "nearest_atoms": ["Si 1.46 0.00 1.46", "Sn -1.46 0.00 -1.46", "P 0.12 -1.31 2.80", "P 2.80 -1.31 0.12", "P 2.77 1.37 2.77", "P 0.11 1.37 0.11", "P -0.03 -1.43 -2.97", "P -2.97 -1.43 -0.03", "P -2.92 1.49 -2.92"]}, {"method": "HSE06, with r²SCAN's change to the finer mesh in its energy", "charge": 1, "stable_for_fermi_levels_eV": null, "net_spin_μB": 1, "structure": "One Si lies on a 4-fold site of In, with 4 P at 2.28 to 2.32 Å. One Sn lies on a 4-fold site of In, with 4 P at 2.58 to 2.69 Å. Those two atoms are 4.27 Å apart. Its largest moments, in μB, are 0.19 on Sn, 0.16 on P and 0.16 on P.", "energy_eV": {"HSE06": 4539.991}, "of_which_Kumagai_Oba_correction_eV": 0.068}, {"method": "HSE06, with r²SCAN's change to the finer mesh in its energy", "charge": 0, "stable_for_fermi_levels_eV": null, "net_spin_μB": 0, "structure": "One Sn lies 0.34 Å from a 4-fold site of In, with 4 P at 2.64 to 2.76 Å. One Si lies on a 4-fold site of In, with 4 P at 2.22 to 2.33 Å. Those two atoms are 4.47 Å apart.", "energy_eV": {"HSE06": 4541.548}, "of_which_Kumagai_Oba_correction_eV": 0}], "search": {"charges_tried": [-2, -1, 0, 1, 2, 3, 4], "r2SCAN_relaxations_in_the_small_cell": 304, "r2SCAN_relaxations_in_the_main_cell": 27, "HSE06_relaxations": 6}, "host_crystal": {"lattice": "relaxed in r²SCAN", "primitive_cell_Å": ["2.9536 -2.9536 0.0000", "-2.9536 0.0000 -2.9536", "2.9536 2.9536 0.0000"], "atoms_Å": ["In 0.0000 0.0000 0.0000", "P 1.4768 -1.4768 -1.4768"], "static_permittivity_in_r2SCAN_xx_yy_zz": [12.7, 12.7, 12.7], "supercells": {"small": {"atoms": 64, "nearest_image_Å": 11.8}, "main": {"atoms": 216, "nearest_image_Å": 17.7, "matrix": [[-3, -6, -3], [-3, 0, 3], [-3, 0, -3]], "k_point": [0.23, -0.23, -0.25]}, "large": {"atoms": 512, "nearest_image_Å": 23.6}}}, "run_times": ["search of many r²SCAN relaxations, four at a time, in the small cell, 11 runs (64 atoms): 957 to 1,951 s each on 16 vCPUs (AMD EPYC).", "r²SCAN relaxation, in the main cell, 29 runs: 4 to 14 s each on one H100.", "HSE06 band edges, in the primitive cell (2 atoms): 10 s on 32 vCPUs (AMD EPYC).", "r²SCAN band edges, in the primitive cell, 2 runs (2 atoms): 5 to 24 s each on 32 vCPUs (AMD EPYC).", "HSE06 relaxation, in the main cell, 7 runs: 12 to 31 s each on one H100.", "r²SCAN single point, in the main cell on 2×2×2 k-points, 11 runs: 8 to 16 s each on one H100.", "r²SCAN single point, in the main cell, 3 runs: 4 to 6 s each on one H100.", "r²SCAN relaxation, in the large cell, 4 runs: 12 to 32 s each on one H100."]}